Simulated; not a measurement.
{"formula": "GaAs", "space_group": "F-43m", "property": "electronic permittivity and Born charges", "method": {"name": "HSE06 perturbation theory, with the ions held, on the structure from r²SCAN", "program": "dft", "known_error": "In our tests of HSE06 on 19 crystals without moments, the electronic permittivity was typically 2% from the measured one, and at worst 35% too low."}, "notes": ["The indices and the reflectance, at normal incidence, hold well below the gap and above the vibrations, and the polarisability is by Clausius and Mossotti's relation.", "The structure's stability wasn't tested in HSE06."], "caution": "Some of these results are doubtful; see the notes after them.", "structure": {"cell": {"a": 5.666}, "sites": [["Ga", "4a", 0, 0, 0], ["As", "4c", 0.25, 0.25, 0.25]], "relaxed_in": "r²SCAN", "starting_structure": "a measured one from the Crystallography Open Database"}, "values": {"electronic_permittivity": 10.8, "refractive_index": 3.29, "principal_refractive_indices": [3.292, 3.292, 3.292], "birefringence": 0.0, "reflectance_below_the_gap": 0.285, "electronic_polarisability_Å3_per_formula_unit": 8.32, "electronic_permittivity_tensor": [[10.8, 0, 0], [0, 10.8, 0], [0, 0, 10.8]], "born_charges_e": [{"site": "Ga", "mean": 2.16}, {"site": "As", "mean": -2.16}]}, "measured": ["The measured electronic permittivity is 10.88, at 300 K (quoted by Skelton et al., arXiv:2005.00277, 2020).", "The measured refractive index is 3.378, for light of 1,550 nm, at 293 K, by spectroscopic ellipsometry, on a single crystal (Papatryfonos et al., AIP Advances, 2021).", "An index that is measured with visible or near-infrared light lies above its long-wavelength limit, and the more so the nearer the light is to the gap.", "Measured: electronic permittivity 11.1 (zincblende, 298 K, semi-insulating, IR reflectance).", "Measured: electronic permittivity 10.9 (cubic).", "Measured: refractive index 3.6 (cubic -43m).", "Measured: refractive index 3.6 (at 1-2 THz).", "Measured: refractive index 3.27 (infrared)."], "ground_state": {"method": "r²SCAN", "program": "dft", "energy_above_hull_meV_per_atom": 0, "magnetic_order": "none"}, "notes_on_the_results": {"notes": ["Where the gap without exact exchange is narrow or closed, as it is here, HSE06's electronic permittivity can be far off.", "The remaining notes are on the crystal's structure and ground state.", "At its size, the gap in r²SCAN is typically 20 to 40% too narrow, by our tests, and can be under half the real one."]}, "run_times": {"this_property": ["HSE06 single point (2 atoms, 6×6×6 k-mesh): 6 s on 16 vCPUs (Intel Xeon).", "HSE06 DFPT permittivity and Born charges with their ground state (2 atoms, 6×6×6 k-mesh, 8×8×8 k-mesh for the field's response in a reduced basis, 3×3×3 k-mesh for the exact exchange in that response): 37 s on 16 vCPUs (Intel Xeon).", "Together these used 11 vCPU-minutes."]}}